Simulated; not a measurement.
{"formula": "Cu5Zn7Ga", "space_group": "Imm2", "property": "orbital make-up of the electronic states", "method": {"name": "r²SCAN, with Löwdin's projections of the states", "program": "our DFT code", "known_error": "In our tests on 61 crystals, our DFT code and VASP agreed within 0.05 eV on a centre and 1 point on a share nine times in ten, but another choice of orbitals often changes a share by 10 to 60% of itself, and typically moves a centre by 0.1 eV, or by 0.3 for an early metal's d and 0.7 for a metal's p."}, "notes": ["Our DFT code projects the states on free atoms' orbitals, made orthogonal by Löwdin's method, and our own script averages over energy, so counts and shares are approximate.", "A shell's centre is the mean energy of the middle 80% of its filled states, over all its element's atoms, and its marks are the means around their 10% and 90% points. Its count includes its share of the bonds, so a formally empty shell has one too.", "In our tests against measurement (in arXiv:1505.05245 and arXiv:2007.11150), r²SCAN put the d states of Zn and Cd 1.6 to 3.2 eV too high.", "Energies are from the Fermi level, and states are counted down to −12 eV, or −17 for Zn 3d, Ga 4s and Ga 4p. A shell may have gaps between its marks, so its centre is a mean and needn't be a level. Weight in a distant band can pull a mark far out, and the centre too.", "Densities of states are of both spins, and are converged to about 5%, except beside narrow peaks and in dips. Those at the Fermi level are averaged over about 0.1 eV, so beside a steep edge they take in its tail."], "caution": "Some of these results are doubtful; see the notes after them.", "values": {"filled_shells": {"Cu 3d": {"electrons_per_atom": 9.8, "centre_eV": -3.7, "lower_mark_eV": -4.9, "upper_mark_eV": -2.7}, "Zn 3d": {"electrons_per_atom": 10.0, "centre_eV": -7.86, "lower_mark_eV": -8.4, "upper_mark_eV": -7.3}, "Ga 4s": {"electrons_per_atom": 1.5, "centre_eV": -6.58, "lower_mark_eV": -9.6, "upper_mark_eV": -1.8}, "Ga 4p": {"electrons_per_atom": 3.0, "centre_eV": -3.66, "lower_mark_eV": -7.7, "upper_mark_eV": -0.7}}, "states_at_the_fermi_level_per_eV_per_atom": 0.18, "mean_states_per_eV_per_atom_in_ranges_from_the_fermi_level": {"−1.5 to 0 eV": 0.27, "−0.3 to 0 eV": 0.17, "0 to 0.3 eV": 0.22, "0 to 1.5 eV": 0.29}, "shares_at_the_fermi_level_percent": {"Ga 4p": 17, "Cu 3d": 11, "Ga 4s": 2, "Zn 3d": 1, "the rest": 69}, "states_at_the_fermi_level_per_eV_per_atom_of_its_element": {"Cu 3d": 0.051, "Zn 3d": 0.004, "Ga 4s": 0.039, "Ga 4p": 0.38}}, "structure": {"cell": {"a": 4.9, "b": 8.412, "c": 8.628}, "sites": [["Cu", "2a", 0, 0, 0], ["Cu", "8e", 0.2455, 0.2565, 0.0029], ["Zn", "2a", 0, 0, 0.505], ["Zn", "2b", 0, 0.5, 0.1616], ["Zn", "2b", 0, 0.5, 0.8544], ["Zn", "4d", 0, 0.1726, 0.2498], ["Zn", "4d", 0, 0.1739, 0.7571], ["Ga", "2b", 0, 0.5, 0.5325]], "relaxed_in": "r²SCAN", "starting_structure": "a calculated one from the Alexandria database"}, "ground_state": {"method": "r²SCAN", "program": "our DFT code", "energy_above_hull_meV_per_atom": 82, "magnetic_order": "none"}, "notes_on_the_results": {"notes": ["Within 1.5 eV of the Fermi level the density of states, per eV and atom and averaged over about 0.1 eV, is highest (0.38) at +0.75 eV. Within 1.5 eV of the Fermi level it is lowest (0.16) at −0.10 eV.", "The rest of the states lies in shells that aren't named, such as most elements' outer s, or in no orbital, as between the atoms. At the Fermi level it is so large that the named shells are a poor description. Most metals' empty p shells aren't projected on, so their neighbours' counts and shares take in part of that weight.", "The remaining notes are on the crystal's structure and ground state.", "The crystal's relaxation began in space group Cm with 13 atoms in the primitive cell, and ended within 0.03 Å of the higher symmetry of space group Imm2."]}, "run_times": {"this_property": ["Our DFT code, r²SCAN single point with density of states (13 atoms, 288 k-points, 1,936-point k-mesh for the density of states): 3.9 min on 16 vCPUs (Intel Xeon)."]}}